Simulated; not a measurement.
{"formula": "InAl2P3", "space_group": "Cc", "property": "Seebeck coefficient against doping and temperature", "of": {"carriers": "electrons"}, "method": {"name": "Boltzmann equation at a constant relaxation time, on HSE06's bands with spin–orbit coupling, as our own script fitted them to its levels and r²SCAN's", "program": "The DFT code and BoltzTraP2 26.3.1"}, "notes": ["BoltzTraP2 interpolated the bands from 527 k-points that symmetry leaves distinct, and misses further points near the edges by about 2 meV.", "Each mass is that of one parabolic band with as many electrons and the same conductivity or Seebeck coefficient.", "The values without an axis are for grains of all orientations side by side. In so low a symmetry the axes are the conductivity's principal ones, which are found anew at each doping and temperature.", "While one sign of carrier conducts, the coefficient depends on how the relaxation time changes with energy, and not on its length. The second set of values has scattering in proportion to the density of states, which in doped crystals missed measurements by more, nearly always falling short, and sometimes had the wrong sign.", "The highest power factor is sought among the dopings of 10¹⁷ to 10²¹ per cm³ that give the coefficient the carriers' own sign, and leave the Fermi level within 0.5 eV of the gap.", "Doping only moves the Fermi level in the static crystal's bands, which is crude at 10²¹ per cm³. Phonon drag and polarons are left out, and whether the crystal can be so doped or so heated isn't calculated.", "The remaining notes are on the crystal's structure and ground state.", "The gap in r²SCAN is typically 20 to 30% too narrow, by our tests."], "caution": "Some of these results are doubtful; see the notes after them.", "structure": {"cell": {"a": 6.87, "b": 11.917, "c": 6.865, "beta": 109.34}, "sites": [["In", "4a", 0, 0.0863, 0], ["Al", "4a", 0.0002, 0.4172, 1], ["Al", "4a", 0.0007, 0.2535, 0.5006], ["P", "4a", 0.1067, 0.4179, 0.3672], ["P", "4a", 0.1331, 0.2609, 0.869], ["P", "4a", 0.137, 0.093, 0.3906]], "relaxed_in": "r²SCAN", "starting_structure": "a calculated one from the Alexandria database"}, "values": {"net_doping_per_cm3": [1e+18, 1e+19, 1e+20, 1e+21], "seebeck_coefficient_microvolt_per_K": {"300 K": [-428, -246, -106, -29], "600 K": [-552, -357, -179, -56], "900 K": [-616, -419, -231, -84]}, "seebeck_coefficient_with_scattering_by_density_of_states_microvolt_per_K": {"300 K": [-325, -146, -59, -11], "600 K": [-453, -262, -113, -24], "900 K": [-528, -333, -159, -39]}, "seebeck_coefficient_by_axis_microvolt_per_K": {"best conducting": {"300 K": [-416, -234, -101, -31], "600 K": [-540, -346, -172, -59], "900 K": [-604, -407, -220, -89]}, "second": {"300 K": [-415, -234, -103, -22], "600 K": [-545, -351, -181, -47], "900 K": [-618, -422, -236, -74]}, "third": {"300 K": [-480, -291, -115, -32], "600 K": [-577, -380, -188, -62], "900 K": [-628, -430, -237, -88]}}, "conductivity_over_relaxation_time_1e18_per_ohm_m_s": {"300 K": [0.08, 0.79, 7.4, 61], "600 K": [0.074, 0.74, 7.1, 59], "900 K": [0.07, 0.7, 6.8, 57]}, "conductivity_over_relaxation_time_by_axis_1e18_per_ohm_m_s": {"best conducting": {"300 K": [0.1, 0.99, 8.3, 69], "600 K": [0.086, 0.85, 7.9, 67], "900 K": [0.077, 0.76, 7.3, 65]}, "second": {"300 K": [0.093, 0.89, 7.7, 58], "600 K": [0.079, 0.78, 7.4, 56], "900 K": [0.073, 0.73, 7.1, 54]}, "third": {"300 K": [0.046, 0.5, 6.2, 55], "600 K": [0.058, 0.59, 6.1, 54], "900 K": [0.059, 0.6, 5.9, 53]}}, "fermi_level_above_the_conduction_band_bottom_eV": {"300 K": [-0.05, 0.01, 0.12, 0.4], "600 K": [-0.18, -0.06, 0.09, 0.39], "900 K": [-0.33, -0.15, 0.05, 0.38]}, "conductivity_mass_in_electron_masses": {"300 K": [0.35, 0.36, 0.38, 0.46], "600 K": [0.38, 0.38, 0.4, 0.48], "900 K": [0.4, 0.4, 0.42, 0.49]}, "seebeck_mass_in_electron_masses": {"300 K": [0.6, 0.65, 0.83, 0.95], "600 K": [0.79, 0.8, 0.86, 0.95], "900 K": [0.86, 0.86, 0.89, 0.98]}, "highest_power_factor_over_relaxation_time_1e10_W_per_m_K2_s": {"300 K": 8.3, "600 K": 25, "900 K": 45}, "doping_at_that_power_factor_per_cm3": {"300 K": 9e+19, "600 K": 3e+20, "900 K": 4e+20}, "seebeck_coefficient_at_that_power_factor_microvolt_per_K": {"300 K": -110, "600 K": -121, "900 K": -134}, "gap_of_these_bands_eV": 2.29}, "ground_state": {"method": "r²SCAN", "program": "dft", "energy_above_hull_meV_per_atom": 3, "magnetic_order": "none"}, "notes_on_the_results": {"notes": ["The bands are r²SCAN's, corrected by a fit to HSE06's own levels at 46 k-points. Near the edges the fit misses a point that is left out of it by about 2 meV, on average.", "The bands have a gap of 2.29 eV, against a gap of 1.94 eV in r²SCAN with spin–orbit coupling.", "Within 0.3 eV of their bottom, the conduction bands have minima at the zone-boundary point k = (0, 1, 0) (one valley) and at the zone-boundary point k = (0.5, 0.5, −0.5) (2 valleys, 0.06 eV higher). Here k is in the reciprocal axes of the conventional cell. Valleys with a barrier of under 15 meV between them count as one."], "on_the_method": {"known_error": "In our only tests with gaps over 1 eV in r²SCAN, on three oxides and TiCoSb, whose gaps reach 2.2 eV, it fell short of all 14 measured coefficients, typically by a third."}}, "run_times": {"this_property": ["r²SCAN+SOC single point with band energies, 7 runs (12 atoms, 36 k-points): from 13 s (bands at 10 k-points) to 61 s (bands at 130 k-points) on 16 vCPUs (AMD EPYC), summing to 4.6 min.", "Gaussian-process model of a hybrid's correction to the bands, 3 runs: 3 to 4 s each on 4 vCPUs, summing to 10 s.", "HSE06+SOC single point with band energies, 2 runs (12 atoms, 3×3×3 k-mesh, light settings): 4.3 min (bands at 20 k-points) and 4.4 min (bands at 16 k-points) on 16 vCPUs (AMD EPYC).", "BoltzTraP2, band interpolation and Boltzmann transport (12 atoms, 20 bands, 527 irreducible k-points): 9 s on 4 vCPUs (Intel Xeon).", "BoltzTraP2, band interpolation and search for valleys (12 atoms, 20 bands, 527 irreducible k-points): 5 s on 4 vCPUs (Intel Xeon).", "Together these used 3.6 vCPU-hours."]}}